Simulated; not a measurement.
{"formula": "AgTa2S4", "space_group": "P-3m1", "property": "orbital make-up of the electronic states", "method": {"name": "r²SCAN+rVV10, with Löwdin's projections of the states", "program": "our DFT code", "known_error": "In our tests on 61 crystals, our DFT code and VASP agreed within 0.05 eV on a centre and 1 point on a share nine times in ten, but another choice of orbitals often changes a share by 10 to 60% of itself, and typically moves a centre by 0.1 eV, or by 0.3 for an early metal's d and 0.7 for a metal's p."}, "notes": ["Our DFT code projects the states on free atoms' orbitals, made orthogonal by Löwdin's method, and our own script averages over energy, so counts and shares are approximate.", "A shell's centre is the mean energy of the middle 80% of its filled states, over all its element's atoms, and its marks are the means around their 10% and 90% points. Its count includes its share of the bonds, so a formally empty shell has one too.", "Energies are from the Fermi level, and states are counted down to −12 eV, or −17 for Ta 5d and S 3p. A shell may have gaps between its marks, so its centre is a mean and needn't be a level. Weight in a distant band can pull a mark far out, and the centre too.", "Densities of states are of both spins, and are converged to about 5%, except beside narrow peaks and in dips. Those at the Fermi level are averaged over about 0.1 eV, so beside a steep edge they take in its tail.", "The rest of the states lies in shells that aren't named, such as most elements' outer s, or in no orbital, as between the atoms. Most metals' empty p shells aren't projected on, so their neighbours' counts and shares take in part of that weight.", "These states are calculated without spin–orbit coupling, which would split Ta 5d."], "caution": "The crystal's structure or ground state is in some doubt; see the notes after the results.", "structure": {"cell": {"a": 3.358, "c": 13.026}, "sites": [["Ag", "1a", 0, 0, 0], ["Ta", "2c", 0, 0, 0.2721], ["S", "2d", "1/3", "2/3", 0.1515], ["S", "2d", "1/3", "2/3", 0.3875]], "relaxed_in": "r²SCAN+rVV10", "starting_structure": "a calculated one from the Materials Project"}, "values": {"filled_shells": {"Ag 4d": {"electrons_per_atom": 9.9, "centre_eV": -4.42, "lower_mark_eV": -5.9, "upper_mark_eV": -2.9}, "Ta 5d": {"electrons_per_atom": 3.9, "centre_eV": null, "lower_mark_eV": null, "upper_mark_eV": -0.3}, "S 3p": {"electrons_per_atom": 4.5, "centre_eV": -4.01, "lower_mark_eV": -6.5, "upper_mark_eV": -1.8}}, "states_at_the_fermi_level_per_eV_per_atom": 0.32, "mean_states_per_eV_per_atom_in_ranges_from_the_fermi_level": {"−1.5 to 0 eV": 0.37, "−0.3 to 0 eV": 0.45, "0 to 0.3 eV": 0.28, "0 to 1.5 eV": 0.17}, "shares_at_the_fermi_level_percent": {"Ta 5d": 74, "S 3p": 19, "Ag 4d": 2, "the rest": 6}, "states_at_the_fermi_level_per_eV_per_atom_of_its_element": {"Ag 4d": 0.034, "Ta 5d": 0.82, "S 3p": 0.1}}, "ground_state": {"method": "r²SCAN+rVV10", "program": "our DFT code", "energy_above_hull_meV_per_atom": 48, "magnetic_order": "none"}, "notes_on_the_results": {"notes": ["Part of Ta 5d lies far down, among the s bands, which pull its lower mark down to −9.9 eV, and can pull its centre too, which comes out at −3.34 eV, so neither is given as a value.", "Within 1.5 eV of the Fermi level the density of states, per eV and atom and averaged over about 0.1 eV, is highest (0.91) at −0.40 eV. It stays above half of that from −0.58 to −0.18 eV. Unaveraged, it is under 0.002, as in a gap or a very light band, from about −1.17 to −0.92 eV.", "The remaining notes are on the crystal's structure and ground state.", "Another structure of this formula, one built by analogy with a form of AgNb₂S₄, in space group P3m1, lies 24 meV per atom below the crystal."]}, "run_times": {"this_property": ["Our DFT code, r²SCAN+rVV10 single point with density of states (7 atoms, 432 k-points, 2,645-point k-mesh for the density of states): 17 s on 16 vCPUs (Intel Xeon)."]}}